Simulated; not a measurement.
{"formula": "YScIn2O6", "space_group": "R3", "property": "elastic stiffness", "method": {"name": "r²SCAN, from the stresses under strains of about 1% with the atoms relaxed, at 0 K", "program": "dft", "known_error": "In our tests of r²SCAN on semiconductors and insulators without moments, the bulk modulus was typically 6% from the measured one (167 crystals), and the shear modulus 4%, mostly too high (57)."}, "notes": ["The constants are the independent ones, in Voigt's notation, with x along a and y in the plane of a and b.", "The first three moduli are a polycrystal's, as Hill's means of Reuss's and Voigt's bounds, and they give the sound speeds and the Debye temperature. The hydrostatic bulk modulus is a single crystal's, in the limit of zero pressure. The minimum conductivity is Cahill's estimate of what vibrations alone would carry in the same solid fully disordered, at high temperature, and isn't the crystal's.", "An elastically stable crystal can still have unstable vibrations.", "The remaining notes are on the crystal's structure and ground state.", "The gap in r²SCAN is typically 20 to 30% too narrow, by our tests."], "values": {"bulk_modulus_GPa": 169, "shear_modulus_GPa": 66.9, "young_modulus_GPa": 177, "poisson_ratio": 0.33, "elastically_stable": true, "elastic_constants_GPa": {"C11": 285, "C12": 153, "C13": 114, "C33": 218, "C44": 68.1, "C14": 6.6, "C15": -6.5}, "density_g_per_cm3": 5.89, "hydrostatic_bulk_modulus_GPa": 166, "bulk_modulus_bounds_GPa": [166, 172], "shear_modulus_bounds_GPa": [66.2, 67.7], "universal_anisotropy_index": 0.15, "bulk_over_shear_modulus": 2.53, "young_moduli_along_x_y_z_GPa": [185, 185, 158], "linear_compressibilities_along_x_y_z_per_TPa": [1.49, 1.49, 3.02], "longitudinal_sound_speed_km_per_s": 6.62, "transverse_sound_speed_km_per_s": 3.37, "mean_sound_speed_km_per_s": 3.78, "debye_temperature_K": 479, "minimum_lattice_thermal_conductivity_W_per_m_K": 1.3}, "structure": {"cell": {"a": 5.528, "c": 14.673}, "sites": [["Y", "3a", 0, 0, 0], ["Sc", "3a", 0, 0, 0.493], ["In", "3a", 0, 0, 0.281], ["In", "3a", 0, 0, 0.7845], ["O", "9b", 0.0136, 0.7191, 0.391], ["O", "9b", 0.0309, 0.3575, 0.5541]], "relaxed_in": "r²SCAN", "starting_structure": "a calculated one from the Alexandria database"}, "ground_state": {"method": "r²SCAN", "program": "dft", "energy_above_hull_meV_per_atom": 58, "magnetic_order": "none"}, "run_times": {"this_property": ["r²SCAN relaxation in a fixed cell for the elastic constants, 4 runs (10 atoms, 162 k-points, 4 steps): 20 to 29 s each on 16 vCPUs (Intel Xeon), summing to 1.7 min."]}}